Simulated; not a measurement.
{"formula": "K4ZnU3N8", "space_group": "R-3m", "property": "effective masses", "method": {"name": "r²SCAN without spin–orbit coupling or phonons, as the bare bands' conductivity masses, averaged over each edge's carriers at 300 K", "program": "The DFT code and BoltzTraP2 26.3.1", "known_error": "We have no test on f bands, whose masses depend strongly on the functional."}, "notes": ["A carrier's mass is the harmonic mean over directions.", "The distance to the next band is the least at one k-point, among the states within 0.1 eV of the edge.", "A density-of-states mass gives the effective density of states at 300 K, and can lie under the conductivity mass where a band isn't parabolic.", "The calculated cell is nearly 4 copies of a smaller one. That folds the bands, so the next band can be the same one, brought from another wavevector.", "In reality an actinide's 5f bands are much changed by spin–orbit coupling and by correlation, which are left out, so the figures for any edge that is made of them are only a rough guide.", "The remaining notes are on the crystal's structure and ground state.", "In our tests against measurement, r²SCAN bound U₂N₃ too strongly, by 0.12 to 0.15 eV per atom, though it had UN's formation energy right.", "The gap in r²SCAN is typically 20 to 30% too narrow, by our tests.", "With spin–orbit coupling a gap in r²SCAN is usually too narrow, so it needn't be nearer the real one than the gap without."], "caution": "Some of these results are doubtful; see the notes after them.", "structure": {"cell": {"a": 6.895, "c": 18.954}, "sites": [["K", "3a", 0, 0, 0], ["K", "9e", 0.5, 0, 0], ["Zn", "3b", 0, 0, 0.5], ["U", "9d", 0.5, 0, 0.5], ["N", "6c", 0, 0, 0.2219], ["N", "18h", 0.1526, 0.8474, 0.112]], "relaxed_in": "r²SCAN", "starting_structure": "a calculated one from the Alexandria database"}, "values": {"electron_mass_mₑ": 2.5, "electron_masses_by_direction_mₑ": {"in the ab plane": 2.2, "along c": 3.6}, "electron_density_of_states_mass_mₑ": 2.3, "effective_density_of_conduction_states_at_300_K_per_cm3": 8.5e+19, "distance_to_the_next_conduction_band_eV": 0.32, "hole_mass_mₑ": 1.7, "hole_masses_by_direction_mₑ": {"in the ab plane": 1.2, "along c": 9.3}, "hole_density_of_states_mass_mₑ": 4.5, "effective_density_of_valence_states_at_300_K_per_cm3": 2.4e+20, "distance_to_the_next_valence_band_eV": 0.3}, "ground_state": {"method": "r²SCAN", "program": "dft", "energy_above_hull_meV_per_atom": 69, "magnetic_order": "none"}, "notes_on_the_results": {"notes": ["The gap of these bands, 1.18 eV, is well under HSE06's with spin–orbit coupling, 2.14, so their edges may be other states than the real ones, or have other shapes."]}, "run_times": {"this_property": ["r²SCAN single point with band energies (16 atoms, 50 k-points, bands at 32 k-points): 13 s on 4 vCPUs (Intel Xeon).", "r²SCAN single point with band energies, 4 runs (16 atoms, 50 k-points): from 12 s (bands at 260 k-points) to 26 s (bands at 320 k-points) on 16 vCPUs (Intel Xeon), summing to 80 s.", "BoltzTraP2, band interpolation and Boltzmann transport (16 atoms, 6 bands, 444 irreducible k-points): 4 s on 4 vCPUs (AMD EPYC).", "Together these used 22 vCPU-minutes."]}}